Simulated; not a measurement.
{"formula": "C6H5FN2O4", "space_group": "Pc", "property": "Bader charges", "method": {"name": "r²SCAN+rVV10, with Bader's analysis of the density", "program": "our DFT code", "known_error": "In our tests on over 100 crystals, our DFT code's and VASP's mean charges of an element differed by 0.01 e in the median, and by about 0.3 e at most, in perchlorates, where our DFT code's match a calculation with all the electrons."}, "notes": ["Sites are numbered by element in the order of the structure's list, and are given only where an element's atoms differ by 0.05 e or more.", "A Bader charge is not an oxidation state: in a salt it's usually smaller, and in an alloy it also counts how the atoms share the space.", "Our own script averages the atoms' charges, and gives any maximum of the density on a bond between two like atoms of a non-metal or metalloid to those atoms.", "The remaining notes are on the crystal's structure and ground state.", "In a crystal of molecules, the gap in r²SCAN+rVV10 was typically 35 to 45% narrower than by G₀W₀ in our tests."], "caution": "The crystal's structure or ground state is in some doubt; see the notes after the results.", "values": {"mean_charges_e": {"C": 1.1, "H": 0.33, "O": -1.23, "N": -1.32, "F": -0.67}, "charges_of_unlike_sites_e": {"C1": 0.35, "C2": 1.71, "C3": 1.99, "C4": 0.47, "C5": 1.5, "C6": 0.59, "H1": 0.11, "H2": 0.53, "H3": 0.18, "H4": 0.15, "H5": 0.66, "O1": -1.26, "O2": -1.2, "O3": -1.22, "O4": -1.25}, "mean_basin_volumes_Å3": {"C": 6.7, "H": 4.1, "O": 17.4, "N": 11.9, "F": 15.6}}, "structure": {"cell": {"a": 6.574, "b": 5.096, "c": 11.563, "beta": 85.55}, "sites": [["C", "2a", 0, -0.0325, 0], ["C", "2a", 0.0588, 0.2309, 0.5889], ["C", "2a", 0.1339, 0.2333, 0.3196], ["C", "2a", 0.2969, 0.1504, 0.8867], ["C", "2a", 0.4364, 0.0475, 0.2055], ["C", "2a", 0.4365, 0.1496, 0.7951], ["H", "2a", -0.0083, 0.164, 0.0372], ["H", "2a", 0.2678, 0.378, 0.1693], ["H", "2a", 0.2963, 0.3007, 0.9526], ["H", "2a", 0.8474, 0.0818, 0.4759], ["H", "2a", 0.9758, 0.3635, 0.7408], ["O", "2a", 0.1947, 0.3918, 0.5673], ["O", "2a", 0.5503, 0.0635, 0.1175], ["O", "2a", 0.9492, 0.2113, 0.6874], ["O", "2a", 0.9994, 0.4036, 0.3305], ["N", "2a", 0.1447, 0.0341, 0.3987], ["N", "2a", 0.2793, 0.2299, 0.2291], ["F", "2a", 0.5764, 0.3394, 0.7842]], "relaxed_in": "r²SCAN+rVV10", "starting_structure": "a measured one from the Crystallography Open Database"}, "ground_state": {"method": "r²SCAN+rVV10", "program": "our DFT code", "energy_above_hull_meV_per_atom": 210, "magnetic_order": "none"}, "notes_on_the_results": {"notes": ["The basins leave out 12% of the cell, where the density is under 0.001 electrons per bohr³.", "The remaining notes are on the crystal's structure and ground state.", "The crystal's relaxation moved far from the starting structure."]}, "run_times": {"this_property": ["Our DFT code, r²SCAN+rVV10 single point with Bader charges (36 atoms, 108 k-points): 28 s on 16 vCPUs (AMD EPYC)."]}}